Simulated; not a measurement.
{"formula": "NiSbO2I", "space_group": "P2_1/m", "property": "magnetic ground state among collinear orders", "method": {"name": "r²SCAN+U+rVV10 (U = 2.4 eV on Ni)", "program": "dft", "known_error": "On oxides and halides with a U in our tests, it told rightly whether a magnet has a net moment or is an antiferromagnet in 158 of 184, missed measured ordered moments by 0.3 μB on average, and gave an order to 10 of 11 that really have none. Its competing phases and elements may have used any of our builds. Put on one zero, their energies agreed within 0.13 meV per atom in nine of ten, but about one magnetic run in fifty ended in another state."}, "notes": ["The moments are spins alone, and a site's is that within a sphere whose radius is about 0.4 of its atom's shortest bond.", "A label such as O1 counts that element's sites, in the structure's order.", "The values with spin–orbit coupling rest on a further run, with no atom moved and the spins started along c. All the others leave it out.", "In our tests on oxides of divalent Mn or Ni, the gap in r²SCAN with a U was mostly too narrow, by up to 1.8 eV.", "With spin–orbit coupling a gap in r²SCAN+U+rVV10 is usually too narrow, so it needn't be nearer the real one than the gap without."], "caution": "Some of these results are doubtful; see the notes after them.", "values": {"magnetic_order": "antiferromagnetic", "kind_of_order_is_decided_in_this_method": true, "net_moment_μB_per_formula_unit": 0.0, "site_moments_μB": {"Ni": [1.62, -1.62], "O1": [0.04, -0.04], "O2": [0.03, -0.03], "I": [0.04, -0.04]}, "with_spin_orbit": {"sizes_of_spin_moments_μB": {"Ni": 1.61}}, "without_it_on_the_same_k_points": {"sizes_of_spin_moments_μB": {"Ni": 1.62}}, "list_of_orders": [{"order": "the ground state's order (spins opposed in half of the Ni–Ni pairs at 2.87 Å, all at 4.08 Å, half at 5.59 Å, all at 6.99 Å, half at 7.04 Å and all at 7.07 Å)", "energy_meV_per_magnetic_atom": -7.7}, {"order": "spins opposed in half of the Ni–Ni pairs at 2.87 Å, all at 4.08 Å, half at 5.59 Å, none at 6.99 Å, half at 7.04 Å and all at 7.07 Å", "energy_meV_per_magnetic_atom": -7.4}, {"order": "spins opposed in half of the Ni–Ni pairs at 2.87 Å, all at 4.08 Å, half at 5.59 Å, all at 6.99 Å, half at 7.04 Å and none at 7.07 Å", "energy_meV_per_magnetic_atom": -6.0}, {"order": "spins opposed in half of the Ni–Ni pairs at 2.87 Å, all at 4.08 Å, half at 5.59 Å, none at 6.99 Å, half at 7.04 Å and none at 7.07 Å", "energy_meV_per_magnetic_atom": -5.6}, {"order": "parallel spins", "energy_meV_per_magnetic_atom": 0}]}, "structure": {"cell": {"a": 7.051, "b": 4.082, "c": 6.983, "beta": 95.99}, "sites": [["Ni", "2e", 0.0562, 0.25, 0.1386], ["Sb", "2e", 0.1739, 0.25, 0.626], ["O", "2e", 0.0128, 0.25, 0.8513], ["O", "2e", 0.9489, 0.25, 0.3998], ["I", "2e", 0.4202, 0.25, 0.2295]], "relaxed_in": "r²SCAN+U+rVV10 (U = 2.4 eV on Ni)", "starting_structure": "a guess, made by putting other elements into a known structure and scaling its cell"}, "ground_state": {"method": "r²SCAN+U+rVV10", "program": "dft", "energy_above_hull_meV_per_atom": 98}, "notes_on_the_results": {"notes": ["By their coarse meshes of k-points, the list's energies can be several meV off.", "Spins are opposed in half of the Ni–Ni pairs at 2.87 Å and in all at 4.08 Å. The spins form alternating (111) layers, 3.1 Å apart. The pairs that O bridges at over 140° are Ni–O–Ni at 4.08 Å (153°), all opposed.", "This is the lowest state found from 19 collinear starts. The list's distances and energies, per Ni, are from rougher runs with fewer k-points, on the structure relaxed from parallel spins. With the two compared states relaxed and with the full k-points, this state lies 8.2 meV per Ni below parallel spins. The list leaves out further states, from −1.8 up.", "The electrons with a U may settle in several states, and this is the lowest that a search found in this cell."]}}